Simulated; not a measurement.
{"formula": "C9H4MnN2O4", "space_group": "P2_1/c", "property": "effective masses", "method": {"name": "r²SCAN+rVV10 without spin–orbit coupling or phonons, as the bare bands' conductivity masses, averaged over each edge's carriers at 300 K", "program": "The DFT code and BoltzTraP2 26.3.1"}, "notes": ["A carrier's mass is the harmonic mean over directions.", "The distance to the next band is the least at one k-point, among the states within 0.1 eV of the edge.", "The moments are held in their order, which a real crystal may have lost at 300 K. Another order, even of nearly the same energy, can halve or double a heavy mass.", "Values are capped at 50 mₑ. A heavier mass is only rough, and the interpolation's noise can make it far too light.", "Coordinates of k are in the reciprocal axes of the conventional cell.", "The remaining notes are on the crystal's structure and ground state.", "Without a U, the gap in r²SCAN+rVV10 of a compound with moments on an open d shell can be several times too narrow.", "r²SCAN+rVV10 can choose the wrong magnetic order, or give one to a crystal that really has none."], "caution": "Some of these results are doubtful; see the notes after them.", "structure": {"cell": {"a": 10.19, "b": 5.897, "c": 15.686, "beta": 122.75}, "sites": [["Mn", "4e", 0.0777, 0.2149, 0.3335], ["C", "4e", 0.142, 0.6034, 0.4787], ["C", "4e", 0.1853, 0.0726, 0.7017], ["C", "4e", 0.2506, 0.6381, 0.8086], ["C", "4e", 0.3463, 0.015, 0.7879], ["C", "4e", 0.3582, 0.0822, 0.0458], ["C", "4e", 0.3756, 0.689, 0.3431], ["C", "4e", 0.3882, 0.6183, 0.6026], ["C", "4e", 0.4649, 0.1696, 0.8135], ["C", "4e", 0.4765, 0.2386, 0.0735], ["O", "4e", 0.0763, 0.4165, 0.2212], ["O", "4e", 0.1386, 0.6347, 0.7162], ["O", "4e", 0.1607, 0.1098, 0.6168], ["O", "4e", 0.263, 0.4969, 0.8732], ["N", "4e", 0.2019, 0.0856, 0.9679], ["N", "4e", 0.2483, 0.7307, 0.5572], ["H", "4e", 0.0216, 0.6556, 0.4312], ["H", "4e", 0.2249, 0.6176, 0.0791], ["H", "4e", 0.4421, 0.1756, 0.2703], ["H", "4e", 0.4539, 0.1038, 0.5327]], "relaxed_in": "r²SCAN+rVV10", "starting_structure": "a measured one from the Crystallography Open Database"}, "values": {"electron_mass_mₑ": 9.8, "electron_masses_by_direction_mₑ": {"along b": 6.5, "at 14° from the normal to the bc plane": 7.5, "at 14° from c": "over 50"}, "electron_mass_within_layers_mₑ": 7.0, "electron_density_of_states_mass_mₑ": 8.2, "effective_density_of_conduction_states_at_300_K_per_cm3": 5.9e+20, "conduction_bottom_at": "zone-boundary point k = (0, 0.5, 0)", "distance_to_the_next_conduction_band_of_its_spin_eV": 0.0, "hole_mass_mₑ": "over 50", "hole_masses_by_direction_mₑ": {"along b": "over 50", "at 4° from the normal to the bc plane": "over 50", "at 4° from c": "over 50"}, "hole_mass_within_layers_mₑ": "over 50", "hole_density_of_states_mass_mₑ": 25, "effective_density_of_valence_states_at_300_K_per_cm3": 3.1e+21, "valence_top_at": "zone-boundary point k = (0, 0.5, 0)", "distance_to_the_next_valence_band_of_its_spin_eV": 0.0}, "ground_state": {"method": "r²SCAN+rVV10", "program": "dft", "energy_above_hull_meV_per_atom": 172, "magnetic_order": "antiferromagnetic"}, "notes_on_the_results": {"notes": ["Electrons, whose edge lies at the zone-boundary point k = (0, 0.5, 0): 6.50 mₑ along b, 7.48 at 14° from the normal to the bc plane and 54 at 14° from c, with a harmonic mean of 9.80. Within the layers the mass runs from 6.50 mₑ along b to 7.48 at 15° from the normal to the bc plane, with a harmonic mean of 6.96. Their density-of-states mass, with all bands and valleys, is 8.21 mₑ. At the edge's own wavevector, the next band of its spin lies 0.09 eV higher. Among the states within 0.1 eV of the edge, that vertical distance falls to zero.", "Holes, whose edge lies at the zone-boundary point k = (0, 0.5, 0): 81 mₑ along b, 530 at 4° from the normal to the bc plane and 2100 at 4° from c, with a harmonic mean of 200. Within the layers the mass runs from 81 mₑ along b to 580 at 15° from the normal to the bc plane, with a harmonic mean of 140. Their density-of-states mass, with all bands and valleys, is 25.0 mₑ. Two bands of one spin meet at the edge, to within 5 meV."], "on_the_method": {"known_error": "We have no test on magnets or on bands as narrow as its electrons' and holes', whose masses depend strongly on the functional, and whose real carriers often hop as small polarons."}}, "run_times": {"this_property": ["r²SCAN+rVV10 single point with band energies, 6 runs (80 atoms, 60 k-points, spin-polarised): from 68 s (bands at 1 k-point) to 7.5 min (bands at 320 k-points) on 16 vCPUs (AMD EPYC), summing to 22 min.", "BoltzTraP2, band interpolation and Boltzmann transport (80 atoms, 20 bands, 132 irreducible k-points): 5 s on 4 vCPUs (Intel Xeon).", "Together these used 5.9 vCPU-hours."]}}